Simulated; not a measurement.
{"formula": "HfPtAl", "space_group": "P-62m", "property": "electron–phonon coupling and superconductivity", "method": {"name": "Harmonic phonons and their coupling to the electrons by linear response in PBEsol, with spin–orbit coupling, and then the isotropic Eliashberg equations, with an assumed μ* of 0.13, the conventional value (arXiv:cond-mat/9604124), which we take at the phonons' root mean square energy", "program": "dft", "known_error": "In our tests on 11 heavy superconductors it gave 0.4 to 3.4 times the measured transition temperatures, and typically 0.8 times."}, "notes": ["The mesh of phonons stands for a supercell 12 Å wide. The electrons' smearing of 0.4 eV, with which the phonons were calculated, can hide a weak charge-density wave. For the sums over the Fermi surface, the phonons and their coupling were interpolated onto a much denser mesh.", "Our own script gets the gap at 0 K, which is Δ and not 2Δ, from the isotropic transition by Mitrović's fit, the coherence length from that gap, and the penetration depth from λ and the plasma energy, as means over directions for a crystal without defects.", "It's in PBEsol since we don't run r²SCAN's linear response with spin–orbit coupling."], "caution": "Some of these results are doubtful; see the notes after them.", "structure": {"cell": {"a": 6.726, "c": 3.996}, "sites": [["Hf", "3f", 0.416, 0, 0], ["Pt", "1a", 0, 0, 0], ["Pt", "2d", "1/3", "2/3", 0.5], ["Al", "3g", 0.7523, 0, 0.5]], "relaxed_in": "r²SCAN", "starting_structure": "a calculated one from the Materials Project"}, "values": {"electron_phonon_coupling_lambda": 0.65, "lambda_by_the_element_that_moves": {"Hf": 0.29, "Pt": 0.32, "Al": 0.05}, "three_lowest_branches_share_of_lambda_percent": 57, "most_strongly_coupled_share_of_the_zone_that_gives_half_of_lambda_percent": 36, "superconducting_temperature_K": 1.9, "superconducting_temperature_at_other_mu_star_K": {"0.10": 2.7, "0.16": 1.3}, "superconducting_temperature_anisotropic_K": 2.2, "superconducting_temperature_by_mcmillans_formula_K": 2.1, "superconducting_temperature_by_allen_and_dynes_formula_K": 2.2, "superconducting_gap_meV": 0.29, "gap_spread_percent": 76, "london_penetration_depth_nm": 86, "coherence_length_nm": 140, "sommerfeld_coefficient_with_phonon_enhancement_mJ_per_K2_per_mol_of_formula_units": 6.3, "states_of_both_spins_at_fermi_level_per_eV_per_atom": 0.54, "plasma_energy_eV": 2.9, "root_mean_square_fermi_speed_1e6_m_per_s": 0.32, "coupling_weighted_logarithmic_mean_phonon_energy_meV": 8.6, "coupling_weighted_root_mean_square_phonon_energy_meV": 13, "lambda_times_mean_square_phonon_energy_meV2": 100, "phonon_energy_below_which_half_of_lambda_lies_meV": 7.3, "highest_phonon_energy_meV": 43}, "ground_state": {"method": "r²SCAN", "program": "dft", "energy_above_hull_meV_per_atom": 9, "magnetic_order": "none"}, "notes_on_the_results": {"notes": ["The values aren't for the structure given, but for the one to which it relaxes again in PBEsol without spin–orbit coupling, where its volume is 1.2% smaller and its cell's proportions change by 5%.", "The density of states is averaged over much less than 0.1 eV, and a mean over that range differs from it.", "The anisotropic transition temperature is from equations that let the gap vary over the Fermi surface, and follow the density of states away from the Fermi level. At a quarter of that temperature, the middle 90% of the states at the Fermi level have gaps of 0.17 to 0.40 meV, a spread of 76% of their mean.", "With an eighth of the points on the mesh for the Fermi surface, λ comes out within 1%, and the transition within 0.1 K. The density of states on the mesh for the Fermi surface is 3% below the converged one, so λ is probably about as much too low. The figure that is given for the states at the Fermi level is the converged one, and not the mesh's. The phonons' own mesh wasn't refined. At q = (0, 0, 0.5) and q = (0.5, 0, 0.5) in the reciprocal axes of the cell that is given, where a distortion would double the primitive cell, the phonons are merely interpolated, so an instability there could be missed.", "The remaining notes are on the crystal's structure and ground state.", "The crystal lies 9 meV per atom above another structure of this formula, one from the Materials Project in space group P-62c."]}, "run_times": {"this_property": ["PBEsol single point, 2 runs (9 atoms): 10 s (96 k-points) and 10 s (832 k-points) on 4 vCPUs.", "PBEsol relaxation (9 atoms, 360 k-points, 10 steps): 31 s on 4 vCPUs (Intel Xeon 6975P-C).", "PBEsol+SOC DFPT electron–phonon coupling with its ground state, Boltzmann resistivity and Eliashberg equations (9 atoms, 324 k-points, 12-point q-mesh, 6,144-point fine k- and q-mesh): 60 min on 60 vCPUs (Intel Xeon).", "Together these used 60 vCPU-hours."]}}